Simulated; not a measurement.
{"formula": "ZrSi2", "space_group": "Cmcm", "property": "relaxed structure and ground state", "method": {"name": "r²SCAN+rVV10", "program": "dft", "in_general": "The crystal is relaxed with density functional theory in a plane-wave PAW code, using r²SCAN+rVV10, with spin. That is r²SCAN, a meta-GGA functional, with the nonlocal rVV10 term for dispersion forces. DFT starts from a learned potential's guess (PET-MAD or PET-OMat) where that lies near the starting structure, and from the starting structure too where the guess goes far. A few collinear magnetic orders are tried wherever a moment survives, and the relaxation keeps the starting symmetry unless such an order lowers it. All this is at 0 K, for perfectly ordered crystals, without zero-point energy, spin–orbit coupling or a Hubbard U."}, "structure": {"cell": {"a": 3.681, "b": 14.812, "c": 3.662}, "sites": [["Zr", "4c", 0, 0.1057, 0.25], ["Si", "4c", 0, 0.4481, 0.25], ["Si", "4c", 0, 0.7498, 0.25]], "relaxed_in": "r²SCAN+rVV10", "starting_structure": "a measured one from the Crystallography Open Database", "before_relaxation": {"space_group": "Cmcm", "cell": {"a": 3.706, "b": 14.735, "c": 3.672}, "sites": [["Zr", "4c", 0, 0.1054, 0.25], ["Si", "4c", 0, 0.4478, 0.25], ["Si", "4c", 0, 0.7504, 0.25]]}}, "values": {"volume_Å3_per_atom": 16.64, "density_g_per_cm3": 4.9, "formation_energy_eV_per_atom": -0.684, "cohesive_energy_eV_per_atom": 5.89, "band_gap_eV": 0.0, "magnetic_order": "none"}, "measured": ["Measured at an unlisted temperature: a = 3.706 Å, b = 14.735 Å and c = 3.672 Å (Zatorska et al., Journal of Alloys and Compounds 346, 154, 2002; COD 1532424). The relaxed volume is 0.4% smaller. In the measured cell, the relaxed fractional coordinates put every atom within 0.01 Å of its measured place."], "notes_on_the_results": {"notes": ["Relaxed ZrSi₂: space group Cmcm, 6 atoms in the primitive cell, 16.64 Å³ per atom, 4.90 g/cm³", "Neighbours: Zr has 10 Si (4 at 2.72, 4 at 2.82 and 2 at 2.97 Å) and 6 Zr (2 at 3.63, 2 at 3.66 and 2 at 3.68 Å). Si1 has 2 Si at 2.39 Å (100° apart) and 6 Zr (4 at 2.72 and 2 at 2.97 Å). Si2 has 4 Si at 2.60 Å and 4 Zr at 2.82 Å.", "Formation energy: −0.684 eV per atom, from ω-Zr (space group P6/mmm, lower in r²SCAN+rVV10 than its usual form) and Si (space group Fd-3m).", "Cohesive energy: 5.89 eV per atom, from free atoms. The elements' own are Zr 5.98, Si 4.82. The calculated values leave out spin–orbit coupling.", "Magnetism: no moments. No lower state came from starting with parallel spins.", "Band gap (r²SCAN+rVV10): none, so it is a metal. Its electrons could fill whole bands, but these overlap the next by at least 1.10 eV. The density of states at the Fermi level, averaged over about 0.1 eV, is 0.21 per eV per atom."]}, "run_times": {"this_calculation": ["r²SCAN+rVV10 single point, 5 runs (6 atoms): from 4 s (320 k-points, light settings) to 16 s (896 k-points) on 4 vCPUs, summing to 48 s.", "r²SCAN+rVV10 relaxation, 2 runs (6 atoms): 12 s (384 k-points, 6 steps) and 21 s (896 k-points, 4 steps) on 16 vCPUs.", "r²SCAN+rVV10 single point with band energies (6 atoms, 448 k-points, bands at 351 k-points): 8 s on 16 vCPUs (Intel Xeon).", "Together these used 14 vCPU-minutes."]}}